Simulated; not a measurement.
{"formula": "Cu(BF4)F", "space_group": "C2/c", "property": "lattice thermal conductivity", "of": {"temperature_K": 300}, "method": {"name": "the phonons' Boltzmann equation with three-phonon, four-phonon and isotope scattering but none by spins, and wave-like tunnelling between branches, on forces from r²SCAN", "program": "The DFT code, phono3py 4.13 and FourPhonon 1.3, with our own scripts for the force constants", "known_error": "In our tests near 300 K, some in PBEsol, crystals that were too anharmonic for this method or had imaginary modes came out at 0.3 to 4 times the measured value."}, "notes": ["The crystal is taken as perfectly ordered, and any mixing of its elements on one kind of site, as in a solid solution, would usually lower the conductivity, and greatly if their masses differ widely.", "The forces are those of the antiferromagnetic state that was calculated, at 0 K. Heat that the spins carry is left out, and so is their scattering of phonons. That scattering would lower the lattice's part, above all where the spins are disordered. In our test at 300 K, MnF₂, MnO and MnTe, and NiO and Fe₂O₃ with a U, came out at 0.7 to 1.4 times their measured conductivities, but Cr₂O₃ at 3.4 times.", "An element's sites are numbered in the order in which the structure lists them.", "Wavevectors q are in the reciprocal axes of the conventional cell.", "The remaining notes are on the crystal's structure and ground state.", "r²SCAN can choose the wrong magnetic order, or give one to a crystal that really has none."], "caution": "Some of these results are doubtful; see the notes after them.", "structure": {"cell": {"a": 6.926, "b": 7.978, "c": 6.825, "beta": 114.98}, "sites": [["Cu", "4a", 0, 0, 0], ["B", "4e", 0, 0.3346, 0.25], ["F", "4e", 0, 0.9131, 0.25], ["F", "8f", 0.0899, 0.2307, 0.1419], ["F", "8f", 0.1593, 0.4329, 0.4001]], "relaxed_in": "r²SCAN", "starting_structure": "a calculated one from the Alexandria database"}, "values": {"conductivity_W_per_m_K": null}, "ground_state": {"method": "r²SCAN", "program": "dft", "energy_above_hull_meV_per_atom": 0, "magnetic_order": "antiferromagnetic"}, "notes_on_the_results": {"notes": ["The conductivity isn't settled, since the calculation gives its phonons a mean width of 23.2% of their frequencies, counting none as over 100%, which is too wide for the method, whose limit is 8%. That width may be the method's error, since the crystal has stiff bonds, with phonons up to 1173 cm⁻¹, and where such bonds swing, as in a molecular ion, this method can overstate four-phonon scattering. Without four-phonon scattering, whose calculated rates are unsure once they are so high, the mean width would be 4.7%. The fitted force constants give no imaginary phonon.", "The solution itself came to 0.95 W/(m K), as a mean over directions. That and the figures below may be far off, and count as no values. In our tests, crystals that were too anharmonic mostly came out at 0.4 to 0.9 times their measured conductivities, but CuI at 4 times. The force constants were fitted to the forces in 100 randomly displaced supercells, with Born charges found by perturbation theory with PBEsol+U, on the crystal as relaxed in that, with a U of 7 eV on Cu.", "By direction, the solution came to 0.77 W/(m K) along a, 0.66 along b and 1.47 along c, and its principal values are 0.66, 0.71 and 1.48. The lowest lies along b.", "The heat capacity is 2.45 MJ/(m³ K). In displacements as large as classical thermal motion's, the cubic forces are 16% of the harmonic ones. The strongest bonds set that figure, which says little of a loosely held atom. Over all the modes, most of which carry little heat, the phonons' widths are on average 23.2% of their frequencies, and would be 4.7% without four-phonon scattering. Four-phonon collisions make 36% of the scattering of those that carry the heat.", "Half of the heat is carried by phonons below 219 cm⁻¹, and nine tenths below 436, in a spectrum that reaches 1173 and whose widest gap runs from 783 to 962. Half is carried by free paths of over 1.0 nm, in modes that hold 4.7% of the heat capacity. Half is carried by phonons that are faster than 1.9 km/s, and half by those that live longer than 0.38 ps. These medians follow whichever modes still carry the heat, so more scattering can raise them. Those figures are of the mean over directions. In the worst one, half of the heat is carried by modes that hold 1.5% of the heat capacity, and the carriers' velocities have a median component that way of 0.99 km/s, and their lifetimes a median of 0.45 ps. In the best, those are 3.7%, 2.1 km/s and 0.37 ps.", "By frequency, in steps of 100 cm⁻¹ from zero, the shares of the heat are 28, 19, 10, 23, 11 and 5%, with 4% above 600. By branch, counted from the lowest at each wavevector, the first 6 carry 10, 10, 3, 2, 1 and 1%, and the other 36 together 74%.", "These are the 8 modes with the largest shares of the heat on this mesh of 490 wavevectors, each with its number of equivalent wavevectors, its frequency, speed and lifetime, and their joint share: branch 2 at q = (1/7, 0, 0), ×2, 15 cm⁻¹, 1.9 km/s, 15 ps, 2.5%; branch 1 at q = (0, 0, 1/7), ×2, 12 cm⁻¹, 1.7 km/s, 11 ps, 1.5%; branch 2 at q = (0, 0, 1/7), ×2, 19 cm⁻¹, 3.0 km/s, 3.4 ps, 1.4%; branch 1 at q = (1/7, 1/5, −2/7), ×4, 28 cm⁻¹, 1.9 km/s, 4.5 ps, 1.2%; branch 1 at q = (0, 1/5, 1/7), ×4, 18 cm⁻¹, 1.8 km/s, 3.8 ps, 1.1%; branch 1 at q = (1/7, 0, −2/7), ×2, 24 cm⁻¹, 2.0 km/s, 6.6 ps, 1.0%; branch 1 at q = (1/7, 0, 1/7), ×2, 22 cm⁻¹, 1.9 km/s, 5.0 ps, 0.7%; branch 2 at q = (1/7, 0, −1/7), ×2, 16 cm⁻¹, 2.6 km/s, 1.7 ps, 0.6%. The modes nearest Γ also stand for the longer waves that the mesh misses, so their shares, and those of the lowest frequencies, depend on the mesh. The four-phonon rates are sampled at random, so the lifetime and share of a mode that is scattered mostly that way can be far off.", "It would be 87% higher without four-phonon scattering, the same with one isotope of each element, and 3% lower by relaxation times, which treat every collision as resisting the flow. The rise without four-phonon scattering is more than those collisions' share suggests, partly since it rests on modes with little other scattering, which are sampled coarsely. Tunnelling between modes gives 60% of it, or 0.57 W/(m K), which is left out of the shares of the heat above. In grains of 100 nm, whose walls scatter every phonon, it is 0.94 W/(m K), or 99% as much. That includes 0.57 W/(m K) of tunnelling, which was calculated again with the walls' scattering added to the modes' widths. Of the heat in those grains, tunnelling aside, half is carried below 238 cm⁻¹ and nine tenths below 436, and the lowest three branches carry 22%. With tunnelling, the conductivity within such a grain is 0.76 W/(m K) along a, 0.66 along b and 1.45 along c. Tunnelling isn't calculated again for the mean values without four-phonon scattering and with one isotope of each element, but is held at 0.57 W/(m K).", "By the fitted force constants, the lowest optical mode at Γ is 34 cm⁻¹, with 96% of its kinetic energy on F (68% on F3 and 22% on F2); and the lowest mode of the waves that double the cell, at q = (1/2, 1/2, 0), is 33 cm⁻¹, with 58% of its kinetic energy on F (25% on F2 and 22% on F3) and 37% on Cu. Under 40 cm⁻¹ the fit can be off by tens of cm⁻¹, and can hide a weak instability. A mode can be low because its atoms are heavy, so these shares needn't show which atom is held most loosely.", "At 300 K its phonons are strongly damped. Heat then also shifts their frequencies, which is left out, and can change the value by a third or more. The widths and the four-phonon share may be too high, and the conductivity too low, since the crystal has stiff bonds, with phonons up to 1173 cm⁻¹, and where such bonds swing, as in a molecular ion, this method can overstate four-phonon scattering.", "A separate calculation of its harmonic spectrum, by frozen waves, found no imaginary mode at its own wavevectors.", "The remaining notes are on the crystal's structure and ground state.", "Learned potentials relaxed some other structures of this formula and put them higher, and DFT didn't calculate them, so one may still be lower.", "Without a U, the gap in r²SCAN of a compound with moments on an open d shell can be several times too narrow."]}, "run_times": {"this_property": ["Drawing of randomly displaced supercells: 2 s on 4 vCPUs (AMD EPYC).", "r²SCAN single point, 104 runs (spin-polarised): from 10 s (56 atoms, 2×2×2 k-mesh) to 50 s (70 atoms, 24 k-points) on 16 vCPUs (AMD EPYC), summing to 34 min.", "PBEsol+U single point, 4 runs (14 atoms, spin-polarised): from 9 s (32 k-points, light settings) to 15 s (63 k-points) on 4 vCPUs (AMD EPYC), summing to 47 s.", "PBEsol+U single point (14 atoms, 245 k-points, spin-polarised): 19 s on 16 vCPUs (AMD EPYC).", "PBEsol+U search for the lowest filling of the orbitals, 2 runs (14 atoms, 18 k-points, spin-polarised, light settings): 7 to 9 s each on 4 vCPUs (AMD EPYC).", "PBEsol+U relaxation (14 atoms, 63 k-points, spin-polarised, 7 steps): 15 s on 16 vCPUs (AMD EPYC).", "PBEsol+U single point with band energies, 2 runs (14 atoms, 245 k-points, spin-polarised): 21 s (bands at 58 k-points) and 25 s (bands at 182 k-points) on 16 vCPUs (AMD EPYC).", "PBEsol+U DFPT permittivity and Born charges with their ground state (14 atoms, 63 k-points, further k-points of its own for the field's response, spin-polarised): 27 s on 16 vCPUs (AMD EPYC).", "phono3py and FourPhonon, phonon Boltzmann transport with three-phonon scattering and randomly sampled four-phonon processes, after a fit of force constants to given forces (14 atoms, 490 three-phonon q-points): 6.0 min on 16 vCPUs (AMD EPYC).", "Together these used 11 vCPU-hours."]}}